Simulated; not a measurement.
{"material": "CrB on ZnO(10-10)", "family": "contacts to zinc oxide and gallium oxide", "design": {"semiconductor": "ZnO", "face": "(10-10)", "contact": "CrB"}, "name": "CrB on ZnO(10-10)", "semiconductor": "ZnO", "semiconductor_face": "(10-10)", "contact": "CrB", "contact_structure": "relaxed from COD 9008948", "contact_space_group": "Cmcm", "spin": "none, so any magnetic order is left out", "terminating_element": null, "segregated_element": null, "method": "Periodic cells of alternating semiconductor and contact, each with two interfaces and its own orientation of the contact, which takes the strain. The learned potential PET-MAD chose each cell's endings and arrangement. Our DFT code then relaxed all but the semiconductor's middle in r²SCAN (PAW, 480 eV). A barrier joins r²SCAN's Fermi level to the bulk's HSE06 band edges through the electrostatic potential in that middle, with spin–orbit coupling in the valence edge. It and the interface energy are means of the cell's two interfaces. The interface energy is against the bulk semiconductor and the strained contact, whose strain energy is the learned potential's, at the chemical potentials given, which are in the middle of any range that is left free, and against the pure element for any added atoms. That with no reservoir has each cell at the potentials that favour it least, of those that the two crystals allow. A relaxation has settled once its forces are under 0.12 eV/Å and the next step promises under 0.03 eV, or once they are under 0.35 eV/Å and two steps have gained under 0.03 eV.", "check_against_measurements": {"summary": "This method failed its comparison with measurements on such contacts. Against published electron barriers of 28 contacts on ZnO and β-Ga₂O₃, it was 0.57 eV off (root mean square), and 0.28 eV too low on average. The difference between two contacts was 0.75 eV off, which is worse than the 0.25 eV of predicting none, as it makes barriers vary with the metal far more than measured ones do. Compounds and interface energies are unchecked. That comparison came before the search was made to favour stoichiometric faces, and a rerun of most of its cases was still worse than predicting none. The calculated gaps of ZnO and β-Ga₂O₃ are only 2.50 and 4.19 eV, against a measured 3.35 (as quoted in Allen's thesis, University of Canterbury, 2008) and 4.88 (as quoted by Mock et al., Physical Review B 96, 245205, 2017), so hole barriers are probably too low. So these values are this method's, and aren't known to be a real contact's.", "properties": {}}, "notes": ["every interface is clean and at 0 K; the search lets the outer 3 to 4 Å of each crystal mix, which for a reactive metal can take up most or all of the contact, as that may be only 11 Å thick", "the search is short and can miss the lowest arrangement, and the barriers have no image lowering or band bending", "the k-mesh is shifted to leave out the zone's centre, so states at a band's very edge aren't sampled; a negative barrier means that the Fermi level lies in the band, and its size is rough", "VASP supplied the band edges' small steps from the k-mesh to the true extrema, and the spin–orbit shift", "in choosing the cells, any more or less O than a stoichiometric face has was priced at whichever end of the semiconductor's range of chemical potentials favours it least"], "caution": "Some of these results are doubtful; see the notes after them.", "electron_barrier_eV": -0.08, "hole_barrier_eV": 2.58, "hse06_band_gap_eV": 2.5, "interface_energy_J_per_m2": 2.45, "interface_energy_with_no_reservoir_J_per_m2": 2.84, "values_are": "means over the cells", "cells_without_a_result": 0, "barrier_standard_error_eV": 0.16, "barrier_standard_error_is": "from the 0.27 eV by which such a contact's cells usually scatter", "chemical_potentials_against_the_elements_eV": {"Zn": -1.64, "O": -1.64, "Cr": -0.54, "B": -0.54}, "cells": [{"contact_face": "(111)", "contact_strains_percent": [3.2, -0.9], "area_angstrom2": 33.8, "formula": "B26Cr24O34Zn34", "electron_barrier_eV": -0.04, "hole_barrier_eV": 2.53, "interface_energy_J_per_m2": 2.43, "rough_electron_barriers_at_the_semiconductors_upper_and_lower_faces_from_the_field_in_its_middle_eV": [0.14, -0.22], "k_mesh": [6, 4, 1], "largest_force_eV_per_angstrom": 0.1, "relaxation_settled": true, "thickest_mixed_layer_angstrom": 0.0, "contact_atoms": 50, "contact_atoms_over_3.6_angstrom_from_the_semiconductors": 32, "structure_from_the_learned_potential": {"lattice_angstrom": [[0.0, 5.226, 0.0], [-6.478, 0.0, 0.0], [-0.51, -2.274, 36.836]], "species": ["B", "B", "Cr", "Cr", "Cr", "Cr", "B", "B", "Cr", "B", "Cr", "B", "Cr", "Cr", "B", "B", "B", "O", "Zn", "Zn", "O", "Zn", "O", "O", "Zn", "O", "Zn", "O", "Zn", "O", "O", "Zn", "Zn", "O", "O", "Zn", "Zn", "Zn", "O", "Zn", "O", "Zn", "O", "Zn", "O", "Zn", "O", "Zn", "O", "Zn", "O", "Zn", "O", "Zn", "O", "Zn", "O", "Zn", "O", "Zn", "O", "Zn", "O", "Zn", "O", "Zn", "O", "Zn", "O", "Zn", "Zn", "O", "O", "O", "Zn", "O", "Zn", "Zn", "O", "Zn", "O", "O", "Zn", "O", "Zn", "B", "B", "B", "Cr", "Cr", "B", "B", "Cr", "Cr", "B", "B", "Cr", "Cr", "Cr", "Cr", "B", "B", "B", "B", "Cr", "Cr", "Cr", "Cr", "B", "B", "B", "B", "Cr", "Cr", "Cr", "Cr", "B", "B"], "cartesian_positions_angstrom": [[-1.077, 3.798, -16.552], [-4.321, 1.182, -16.544], [-3.069, 2.98, -16.394], [-6.319, 0.376, -16.352], [-5.599, 2.988, -15.994], [-2.392, 0.335, -15.911], [-1.148, 2.145, -15.807], [-4.379, 4.763, -15.79], [-1.146, 3.898, -14.52], [-2.4, 2.076, -14.511], [-4.407, 1.305, -14.509], [-5.612, 4.687, -14.414], [-0.402, 1.263, -14.096], [-3.647, 3.862, -14.043], [-5.719, 3.027, -13.842], [-2.373, 0.338, -13.538], [-4.22, 5.131, -12.707], [-1.629, 0.774, -12.355], [-1.915, 2.844, -12.304], [-4.634, 2.654, -12.036], [-4.64, 0.634, -11.713], [-1.616, 5.221, -10.417], [-1.637, 3.229, -10.412], [-4.857, 3.166, -10.198], [-4.847, 5.108, -9.915], [-0.073, 0.586, -9.344], [-0.066, 2.561, -9.368], [-3.136, 0.583, -9.298], [-3.18, 2.554, -9.311], [-0.015, 3.215, -7.518], [-3.229, 3.218, -7.48], [-0.031, 5.196, -7.434], [-3.205, 5.196, -7.404], [-4.864, 0.61, -6.565], [-1.609, 0.627, -6.504], [-4.869, 2.596, -6.55], [-1.612, 2.601, -6.517], [-4.859, 0.002, -4.661], [-4.86, 3.244, -4.699], [-1.618, -0.003, -4.628], [-1.619, 3.248, -4.677], [0.0, 2.62, -3.74], [0.0, 0.64, -3.74], [-3.239, 2.62, -3.74], [-3.239, 0.64, -3.74], [-3.239, 0.008, -1.87], [-3.239, 3.253, -1.87], [0.0, 0.008, -1.87], [0.0, 3.253, -1.87], [-4.858, 2.62, -0.935], [-4.858, 0.64, -0.935], [-1.619, 2.62, -0.935], [-1.619, 0.64, -0.935], [-1.619, 0.008, 0.935], [-1.619, 3.253, 0.935], [-4.858, 0.008, 0.935], [-4.858, 3.253, 0.935], [-3.239, 2.62, 1.87], [-3.239, 0.64, 1.87], [0.0, 2.62, 1.87], [0.0, 0.64, 1.87], [0.0, 0.008, 3.74], [0.0, 3.253, 3.74], [-3.239, 0.008, 3.74], [-3.239, 3.253, 3.74], [-1.616, 2.623, 4.654], [-1.618, 0.645, 4.659], [-4.861, 2.619, 4.666], [-4.86, 0.634, 4.694], [-1.607, 5.212, 6.487], [-4.873, 5.222, 6.552], [-1.598, 3.239, 6.534], [-4.87, 3.239, 6.554], [-3.219, 0.626, 7.446], [-3.231, 2.608, 7.43], [-0.025, 0.621, 7.503], [-6.477, 2.609, 7.506], [-3.028, 5.208, 9.248], [-3.151, 3.234, 9.286], [-0.217, 5.188, 9.314], [-0.039, 3.227, 9.381], [-4.834, 0.32, 10.094], [-4.781, 3.166, 10.385], [-1.656, 0.574, 10.483], [-1.641, 2.639, 10.477], [-4.909, 1.071, 11.193], [-2.892, 3.224, 12.333], [-6.13, 0.646, 12.466], [-1.646, 5.033, 12.523], [-4.897, 2.334, 12.699], [-6.166, 4.178, 12.936], [-2.929, 1.564, 12.985], [-4.137, 4.939, 13.048], [-0.922, 2.365, 13.049], [-4.128, 1.475, 14.382], [-0.907, 4.112, 14.339], [-2.911, 3.28, 14.523], [-6.153, 0.674, 14.562], [-5.467, 3.277, 14.948], [-2.202, 0.644, 14.904], [-4.209, 5.054, 15.092], [-0.972, 2.458, 15.094], [-5.454, 4.984, 16.355], [-2.221, 2.37, 16.34], [-4.207, 1.554, 16.512], [-0.973, 4.167, 16.508], [-0.284, 1.544, 16.918], [-3.52, 4.149, 16.918], [-5.513, 3.334, 17.078], [-2.273, 0.72, 17.061], [-0.288, 3.262, 18.33], [-3.519, 0.637, 18.319], [-5.509, 5.052, 18.481], [-2.278, 2.438, 18.486], [-1.58, 5.036, 18.881], [-4.829, 2.422, 18.888], [-0.338, 1.612, 19.045], [-3.566, 4.206, 19.06]]}, "structure_relaxed_in_r2scan": {"lattice_angstrom": [[0.0, 5.226, 0.0], [-6.478, 0.0, 0.0], [-0.514, -2.31, 36.851]], "species": ["B", "B", "Cr", "Cr", "Cr", "Cr", "B", "B", "Cr", "B", "Cr", "B", "Cr", "Cr", "B", "B", "B", "O", "Zn", "Zn", "O", "Zn", "O", "O", "Zn", "O", "Zn", "O", "Zn", "O", "O", "Zn", "Zn", "O", "O", "Zn", "Zn", "Zn", "O", "Zn", "O", "Zn", "O", "Zn", "O", "Zn", "O", "Zn", "O", "Zn", "O", "Zn", "O", "Zn", "O", "Zn", "O", "Zn", "O", "Zn", "O", "Zn", "O", "Zn", "O", "Zn", "O", "Zn", "O", "Zn", "Zn", "O", "O", "O", "Zn", "O", "Zn", "Zn", "O", "Zn", "O", "O", "Zn", "O", "Zn", "B", "B", "B", "Cr", "Cr", "B", "B", "Cr", "Cr", "B", "B", "Cr", "Cr", "Cr", "Cr", "B", "B", "B", "B", "Cr", "Cr", "Cr", "Cr", "B", "B", "B", "B", "Cr", "Cr", "Cr", "Cr", "B", "B"], "cartesian_positions_angstrom": [[-1.069, 3.82, -16.556], [-4.317, 1.199, -16.554], [-3.062, 2.993, -16.415], [-6.299, 0.387, -16.351], [-5.588, 3.016, -16.001], [-2.39, 0.362, -15.942], [-1.139, 2.157, -15.823], [-4.373, 4.787, -15.784], [-1.124, 3.908, -14.527], [-2.372, 2.083, -14.531], [-4.378, 1.329, -14.51], [-5.589, 4.714, -14.353], [-0.417, 1.275, -14.116], [-3.635, 3.849, -14.068], [-5.724, 3.023, -13.857], [-2.394, 0.36, -13.509], [-4.319, 5.224, -12.808], [-1.657, 0.807, -12.337], [-1.907, 2.89, -12.313], [-4.631, 2.634, -12.054], [-4.668, 0.623, -11.69], [-1.618, 5.244, -10.452], [-1.628, 3.25, -10.389], [-4.857, 3.164, -10.189], [-4.839, 5.105, -9.933], [-0.075, 0.589, -9.336], [-0.064, 2.564, -9.382], [-3.129, 0.593, -9.283], [-3.177, 2.563, -9.333], [-0.016, 3.215, -7.503], [-3.227, 3.217, -7.473], [-0.036, 5.196, -7.457], [-3.199, 5.196, -7.421], [-4.864, 0.608, -6.562], [-1.607, 0.624, -6.493], [-4.867, 2.594, -6.563], [-1.613, 2.597, -6.526], [-4.86, 0.001, -4.676], [-4.859, 3.241, -4.692], [-1.618, -0.007, -4.636], [-1.619, 3.244, -4.668], [0.0, 2.62, -3.74], [0.0, 0.64, -3.74], [-3.239, 2.62, -3.74], [-3.239, 0.64, -3.74], [-3.239, 0.008, -1.87], [-3.239, 3.253, -1.87], [0.0, 0.008, -1.87], [0.0, 3.253, -1.87], [-4.858, 2.62, -0.935], [-4.858, 0.64, -0.935], [-1.619, 2.62, -0.935], [-1.619, 0.64, -0.935], [-1.619, 0.008, 0.935], [-1.619, 3.253, 0.935], [-4.858, 0.008, 0.935], [-4.858, 3.253, 0.935], [-3.239, 2.62, 1.87], [-3.239, 0.64, 1.87], [0.0, 2.62, 1.87], [0.0, 0.64, 1.87], [0.0, 0.008, 3.74], [0.0, 3.253, 3.74], [-3.239, 0.008, 3.74], [-3.239, 3.253, 3.74], [-1.616, 2.625, 4.671], [-1.618, 0.648, 4.644], [-4.861, 2.623, 4.685], [-4.86, 0.639, 4.677], [-1.604, 5.227, 6.493], [-4.867, 5.234, 6.555], [-1.596, 3.254, 6.53], [-4.867, 3.254, 6.554], [-3.217, 0.65, 7.423], [-3.227, 2.628, 7.46], [-0.018, 0.648, 7.475], [-6.476, 2.634, 7.532], [-3.025, 5.244, 9.253], [-3.155, 3.276, 9.293], [-0.192, 5.227, 9.312], [-0.03, 3.264, 9.391], [-4.823, 0.391, 10.07], [-4.783, 3.202, 10.416], [-1.635, 0.63, 10.424], [-1.638, 2.675, 10.495], [-4.913, 1.072, 11.216], [-2.891, 3.238, 12.363], [-6.126, 0.626, 12.482], [-1.65, 5.038, 12.592], [-4.901, 2.347, 12.714], [-6.191, 4.17, 12.922], [-2.954, 1.558, 12.968], [-4.174, 4.92, 13.041], [-0.953, 2.365, 13.04], [-4.134, 1.456, 14.378], [-0.905, 4.09, 14.348], [-2.917, 3.256, 14.536], [-6.159, 0.646, 14.566], [-5.471, 3.27, 14.954], [-2.215, 0.642, 14.898], [-4.213, 5.044, 15.1], [-0.974, 2.444, 15.101], [-5.454, 4.969, 16.364], [-2.219, 2.352, 16.358], [-4.202, 1.538, 16.507], [-0.972, 4.147, 16.5], [-0.289, 1.522, 16.928], [-3.519, 4.144, 16.914], [-5.514, 3.316, 17.086], [-2.271, 0.705, 17.074], [-0.296, 3.245, 18.326], [-3.524, 0.622, 18.321], [-5.518, 5.027, 18.491], [-2.282, 2.425, 18.5], [-1.585, 5.03, 18.896], [-4.842, 2.41, 18.907], [-0.343, 1.598, 19.049], [-3.572, 4.189, 19.055]]}}, {"contact_face": "(111)", "contact_strains_percent": [3.1, -0.8], "area_angstrom2": 67.7, "formula": "B56Cr56O72Zn72", "electron_barrier_eV": -0.17, "hole_barrier_eV": 2.67, "interface_energy_J_per_m2": 2.61, "k_mesh": [4, 4, 1], "largest_force_eV_per_angstrom": 0.261, "relaxation_settled": true, "thickest_mixed_layer_angstrom": 0.0, "contact_atoms": 112, "contact_atoms_over_3.6_angstrom_from_the_semiconductors": 70, "structure_from_the_learned_potential": {"lattice_angstrom": [[6.478, 5.226, 0.0], [-6.478, 5.226, 0.0], [-2.702, 0.595, 39.709]], "species": ["B", "B", "B", "B", "Cr", "Cr", "Cr", "Cr", "Cr", "Cr", "Cr", "Cr", "B", "B", "B", "B", "Cr", "B", "B", "Cr", "B", "B", "Cr", "Cr", "Cr", "Cr", "Cr", "Cr", "B", "B", "B", "O", "B", "O", "Zn", "O", "Zn", "Zn", "O", "Zn", "Zn", "Zn", "O", "O", "Zn", "O", "Zn", "O", "O", "O", "O", "Zn", "O", "Zn", "Zn", "Zn", "Zn", "Zn", "Zn", "O", "O", "O", "O", "Zn", "O", "O", "O", "O", "Zn", "Zn", "Zn", "Zn", "Zn", "O", "Zn", "O", "Zn", "O", "Zn", "O", "Zn", "O", "Zn", "O", "Zn", "O", "Zn", "O", "Zn", "O", "Zn", "O", "Zn", "O", "Zn", "O", "Zn", "O", "Zn", "O", "Zn", "O", "Zn", "O", "Zn", "O", "Zn", "O", "Zn", "O", "Zn", "O", "Zn", "O", "Zn", "O", "Zn", "O", "Zn", "O", "Zn", "O", "Zn", "O", "Zn", "O", "Zn", "O", "Zn", "O", "Zn", "O", "Zn", "O", "Zn", "O", "Zn", "Zn", "Zn", "Zn", "O", "O", "O", "O", "O", "O", "Zn", "O", "Zn", "Zn", "O", "Zn", "Zn", "Zn", "Zn", "O", "Zn", "O", "O", "O", "O", "Zn", "O", "O", "O", "Zn", "Zn", "Zn", "O", "Zn", "Zn", "Zn", "Zn", "O", "O", "O", "B", "B", "B", "B", "Cr", "Cr", "Cr", "Cr", "Cr", "Cr", "Cr", "B", "B", "B", "Cr", "B", "B", "B", "B", "B", "Cr", "Cr", "Cr", "Cr", "Cr", "Cr", "Cr", "Cr", "B", "B", "B", "B", "B", "B", "B", "B", "Cr", "Cr", "Cr", "Cr", "Cr", "Cr", "Cr", "Cr", "B", "B", "B", "B", "B", "B", "B", "B", "Cr", "Cr", "Cr", "Cr", "Cr", "Cr", "Cr", "Cr", "B", "B", "B", "B", "B", "B", "B", "B", "Cr", "Cr", "Cr", "Cr", "Cr", "Cr", "Cr", "Cr", "B", "B", "B", "B"], "cartesian_positions_angstrom": [[-3.715, 3.126, -16.309], [-2.114, 7.051, -16.314], [-0.49, 0.512, -16.283], [1.127, 4.435, -16.273], [0.758, 9.171, -16.137], [4.005, 6.564, -16.099], [-0.867, 5.256, -16.093], [2.384, 2.644, -16.083], [1.44, 6.587, -15.706], [4.669, 3.985, -15.698], [-0.172, 2.64, -15.692], [-3.425, 5.246, -15.66], [-0.549, 7.388, -15.6], [-5.398, 6.052, -15.549], [2.695, 4.794, -15.533], [-2.174, 3.477, -15.515], [2.611, 8.174, -14.25], [-5.052, 4.827, -14.242], [-0.211, 6.235, -14.241], [-2.21, 7.049, -14.24], [-1.77, 2.298, -14.201], [3.068, 3.581, -14.192], [1.023, 4.41, -14.186], [5.891, 5.664, -14.174], [0.181, 8.301, -13.943], [1.807, 1.733, -13.887], [-1.417, 4.47, -13.86], [3.344, 5.753, -13.802], [-0.184, 2.636, -13.537], [4.705, 3.975, -13.485], [1.317, 6.528, -13.439], [4.707, 5.079, -12.501], [-2.972, 6.049, -12.512], [1.736, 5.518, -12.483], [-2.275, 2.743, -12.129], [-2.128, 5.048, -12.034], [-1.207, 7.646, -12.001], [1.561, 8.341, -11.971], [-4.187, 6.279, -11.894], [1.047, 2.895, -11.89], [4.869, 5.086, -10.406], [1.635, 5.259, -10.37], [-1.656, 3.022, -10.292], [-1.602, 8.331, -10.246], [-4.77, 5.286, -10.209], [1.549, 3.278, -10.154], [-1.621, 5.01, -10.096], [1.645, 8.514, -10.097], [3.273, 5.758, -9.461], [-0.022, 0.534, -9.448], [0.021, 5.802, -9.417], [-3.256, 7.785, -9.33], [-3.174, 5.813, -9.238], [-0.062, 2.496, -9.254], [0.004, 7.78, -9.248], [3.242, 7.722, -9.232], [3.245, 5.181, -7.502], [-0.007, 10.409, -7.485], [0.015, 5.189, -7.463], [3.232, 3.211, -7.488], [-0.019, 3.21, -7.466], [-0.006, 8.437, -7.438], [-3.233, 3.197, -7.432], [-3.237, 5.178, -7.367], [4.854, 5.822, -6.581], [1.637, 5.827, -6.58], [-4.886, 5.839, -6.554], [-1.59, 5.833, -6.539], [1.62, 2.595, -6.522], [-1.64, 7.813, -6.511], [1.613, 7.805, -6.495], [-1.617, 2.571, -6.486], [1.622, 5.23, -4.66], [1.619, 3.25, -4.687], [-1.615, 5.228, -4.64], [-1.619, 3.25, -4.669], [4.858, 5.229, -4.661], [-1.622, 8.476, -4.68], [-4.863, 5.231, -4.648], [1.62, 8.478, -4.672], [0.0, 2.62, -3.74], [0.0, 0.64, -3.74], [-3.239, 2.62, -3.74], [3.239, 5.866, -3.74], [3.239, 2.62, -3.74], [-3.239, 5.866, -3.74], [0.0, 7.846, -3.74], [0.0, 5.866, -3.74], [3.239, 5.233, -1.87], [3.239, 3.253, -1.87], [0.0, 5.233, -1.87], [0.0, 3.253, -1.87], [0.0, 0.008, -1.87], [0.0, 8.479, -1.87], [-3.239, 5.233, -1.87], [-3.239, 3.253, -1.87], [1.619, 2.62, -0.935], [-4.858, 5.866, -0.935], [-1.619, 2.62, -0.935], [4.858, 5.866, -0.935], [-1.619, 7.846, -0.935], [-1.619, 5.866, -0.935], [1.619, 7.846, -0.935], [1.619, 5.866, -0.935], [4.858, 5.233, 0.935], [-1.619, 8.479, 0.935], [1.619, 5.233, 0.935], [1.619, 3.253, 0.935], [-4.858, 5.233, 0.935], [1.619, 8.479, 0.935], [-1.619, 5.233, 0.935], [-1.619, 3.253, 0.935], [3.239, 2.62, 1.87], [-3.239, 5.866, 1.87], [0.0, 2.62, 1.87], [0.0, 0.64, 1.87], [0.0, 7.846, 1.87], [0.0, 5.866, 1.87], [-3.239, 2.62, 1.87], [3.239, 5.866, 1.87], [0.0, 0.008, 3.74], [0.0, 8.479, 3.74], [3.239, 5.233, 3.74], [3.239, 3.253, 3.74], [-3.239, 5.233, 3.74], [-3.239, 3.253, 3.74], [0.0, 5.233, 3.74], [0.0, 3.253, 3.74], [-1.618, 7.84, 4.657], [-1.621, 5.861, 4.692], [1.62, 2.613, 4.642], [-4.852, 5.861, 4.68], [1.622, 7.854, 4.662], [1.618, 5.875, 4.662], [-1.625, 2.62, 4.652], [4.858, 5.866, 4.665], [1.618, 5.202, 6.479], [4.845, 5.194, 6.487], [-4.814, 5.205, 6.512], [-1.622, 5.203, 6.531], [-1.652, 3.227, 6.551], [1.623, 3.222, 6.55], [1.629, 8.454, 6.578], [-1.62, 8.439, 6.576], [0.007, 0.586, 7.396], [3.228, 5.842, 7.427], [-0.021, 2.562, 7.402], [0.015, 5.845, 7.45], [-3.251, 7.788, 7.451], [0.014, 7.817, 7.466], [-3.222, 5.814, 7.534], [3.234, 7.824, 7.514], [0.01, 10.359, 9.194], [3.214, 5.154, 9.226], [0.127, 5.141, 9.238], [-0.066, 3.178, 9.28], [-3.226, 5.161, 9.385], [3.243, 3.168, 9.394], [-0.007, 8.386, 9.443], [-3.265, 3.195, 9.461], [4.857, 5.792, 10.087], [-1.645, 7.602, 10.136], [-4.896, 5.867, 10.169], [1.676, 5.864, 10.265], [-1.51, 5.675, 10.274], [-1.621, 2.516, 10.269], [1.568, 2.634, 10.286], [1.611, 7.824, 10.423], [0.925, 3.604, 11.847], [-0.792, 4.83, 11.868], [4.808, 5.083, 11.87], [-5.544, 5.612, 11.915], [2.206, 5.205, 12.026], [1.655, 8.226, 12.464], [-1.879, 2.577, 12.497], [-3.216, 7.024, 12.572], [-4.829, 4.14, 13.415], [-1.488, 1.544, 13.449], [3.293, 2.89, 13.483], [0.007, 5.527, 13.646], [2.997, 7.585, 13.796], [1.243, 3.67, 13.845], [-1.902, 6.298, 13.863], [-0.293, 10.246, 13.888], [3.688, 5.015, 14.125], [0.468, 7.656, 14.152], [-4.378, 6.339, 14.155], [-1.55, 8.449, 14.163], [1.63, 5.799, 14.165], [-3.231, 4.517, 14.178], [-1.216, 3.705, 14.199], [0.061, 1.868, 14.212], [2.03, 4.627, 15.517], [-2.848, 3.303, 15.527], [-1.204, 7.255, 15.533], [0.42, 0.711, 15.546], [-4.817, 4.137, 15.656], [3.281, 2.842, 15.674], [-1.567, 1.508, 15.682], [0.05, 5.441, 15.728], [-2.525, 5.455, 16.05], [2.352, 6.748, 16.054], [0.714, 2.848, 16.059], [-0.91, 9.372, 16.079], [3.596, 4.969, 16.244], [0.363, 7.583, 16.255], [-4.497, 6.281, 16.256], [-1.277, 3.659, 16.266], [0.729, 6.362, 17.505], [-4.138, 5.046, 17.491], [3.954, 3.737, 17.498], [-0.903, 2.427, 17.5], [-2.889, 3.262, 17.668], [-1.268, 7.177, 17.674], [0.354, 0.644, 17.673], [1.976, 4.571, 17.666], [-0.582, 4.577, 18.074], [1.038, 8.498, 18.064], [-3.82, 7.192, 18.064], [4.279, 5.879, 18.064], [2.297, 6.709, 18.22], [-2.57, 5.4, 18.222], [-0.951, 9.316, 18.228], [0.669, 2.787, 18.227], [2.658, 5.48, 19.474], [-2.201, 4.173, 19.477], [-0.58, 8.09, 19.475], [1.037, 1.559, 19.476], [-0.949, 2.386, 19.635], [0.673, 6.304, 19.636], [-4.186, 4.996, 19.633], [3.91, 3.692, 19.632], [1.35, 3.696, 20.045], [2.971, 7.615, 20.049], [-1.888, 6.308, 20.047], [-0.265, 10.226, 20.044], [4.226, 5.83, 20.202], [-0.636, 4.523, 20.21], [0.987, 8.439, 20.207], [-3.877, 7.13, 20.201], [4.598, 4.604, 21.443], [-0.269, 3.295, 21.46], [1.352, 7.209, 21.462], [-3.509, 5.903, 21.454], [0.98, 1.501, 21.614], [2.608, 5.423, 21.611], [-2.255, 4.116, 21.615], [-0.636, 8.035, 21.61], [3.289, 2.824, 21.992], [-1.569, 1.517, 22.011], [0.049, 5.437, 22.024], [-4.8, 4.12, 22.016], [-0.305, 10.193, 22.186], [1.298, 3.656, 22.179], [2.921, 7.566, 22.189], [-1.94, 6.259, 22.185]]}, "structure_relaxed_in_r2scan": {"lattice_angstrom": [[6.478, 5.226, 0.0], [-6.478, 5.226, 0.0], [-2.711, 0.608, 39.733]], "species": ["B", "B", "B", "B", "Cr", "Cr", "Cr", "Cr", "Cr", "Cr", "Cr", "Cr", "B", "B", "B", "B", "Cr", "B", "B", "Cr", "B", "B", "Cr", "Cr", "Cr", "Cr", "Cr", "Cr", "B", "B", "B", "O", "B", "O", "Zn", "O", "Zn", "Zn", "O", "Zn", "Zn", "Zn", "O", "O", "Zn", "O", "Zn", "O", "O", "O", "O", "Zn", "O", "Zn", "Zn", "Zn", "Zn", "Zn", "Zn", "O", "O", "O", "O", "Zn", "O", "O", "O", "O", "Zn", "Zn", "Zn", "Zn", "Zn", "O", "Zn", "O", "Zn", "O", "Zn", "O", "Zn", "O", "Zn", "O", "Zn", "O", "Zn", "O", "Zn", "O", "Zn", "O", "Zn", "O", "Zn", "O", "Zn", "O", "Zn", "O", "Zn", "O", "Zn", "O", "Zn", "O", "Zn", "O", "Zn", "O", "Zn", "O", "Zn", "O", "Zn", "O", "Zn", "O", "Zn", "O", "Zn", "O", "Zn", "O", "Zn", "O", "Zn", "O", "Zn", "O", "Zn", "O", "Zn", "O", "Zn", "O", "Zn", "Zn", "Zn", "Zn", "O", "O", "O", "O", "O", "O", "Zn", "O", "Zn", "Zn", "O", "Zn", "Zn", "Zn", "Zn", "O", "Zn", "O", "O", "O", "O", "Zn", "O", "O", "O", "Zn", "Zn", "Zn", "O", "Zn", "Zn", "Zn", "Zn", "O", "O", "O", "B", "B", "B", "B", "Cr", "Cr", "Cr", "Cr", "Cr", "Cr", "Cr", "B", "B", "B", "Cr", "B", "B", "B", "B", "B", "Cr", "Cr", "Cr", "Cr", "Cr", "Cr", "Cr", "Cr", "B", "B", "B", "B", "B", "B", "B", "B", "Cr", "Cr", "Cr", "Cr", "Cr", "Cr", "Cr", "Cr", "B", "B", "B", "B", "B", "B", "B", "B", "Cr", "Cr", "Cr", "Cr", "Cr", "Cr", "Cr", "Cr", "B", "B", "B", "B", "B", "B", "B", "B", "Cr", "Cr", "Cr", "Cr", "Cr", "Cr", "Cr", "Cr", "B", "B", "B", "B"], "cartesian_positions_angstrom": [[-3.719, 3.13, -16.308], [-2.114, 7.051, -16.325], [-0.489, 0.528, -16.301], [1.133, 4.437, -16.289], [0.75, 9.176, -16.166], [3.997, 6.581, -16.121], [-0.875, 5.264, -16.114], [2.385, 2.635, -16.102], [1.428, 6.588, -15.74], [4.679, 3.988, -15.74], [-0.175, 2.661, -15.703], [-3.431, 5.253, -15.674], [-0.551, 7.384, -15.608], [-5.391, 6.066, -15.554], [2.697, 4.799, -15.537], [-2.181, 3.48, -15.522], [2.625, 8.191, -14.241], [-5.061, 4.848, -14.256], [-0.204, 6.238, -14.251], [-2.212, 7.1, -14.248], [-1.78, 2.303, -14.201], [3.064, 3.586, -14.215], [1.02, 4.416, -14.2], [5.873, 5.71, -14.208], [0.178, 8.303, -13.948], [1.757, 1.761, -13.898], [-1.402, 4.474, -13.873], [3.332, 5.738, -13.811], [-0.206, 2.616, -13.538], [4.679, 3.983, -13.484], [1.314, 6.526, -13.416], [4.691, 5.078, -12.512], [-2.926, 6.081, -12.532], [1.757, 5.531, -12.465], [-2.32, 2.844, -12.131], [-2.05, 5.11, -12.038], [-1.151, 7.678, -11.992], [1.529, 8.389, -11.975], [-4.144, 6.279, -11.903], [1.077, 2.897, -11.916], [4.875, 5.101, -10.44], [1.642, 5.288, -10.389], [-1.666, 3.06, -10.284], [-1.617, 8.352, -10.236], [-4.762, 5.297, -10.249], [1.549, 3.311, -10.164], [-1.627, 5.046, -10.098], [1.649, 8.537, -10.068], [3.285, 5.778, -9.459], [-0.016, 0.557, -9.463], [0.024, 5.825, -9.415], [-3.265, 7.803, -9.338], [-3.184, 5.836, -9.227], [-0.062, 2.518, -9.282], [0.001, 7.81, -9.262], [3.24, 7.742, -9.232], [3.249, 5.191, -7.524], [-0.004, 10.42, -7.518], [0.018, 5.202, -7.487], [3.228, 3.223, -7.477], [-0.02, 3.222, -7.471], [-0.009, 8.449, -7.428], [-3.23, 3.208, -7.413], [-3.24, 5.187, -7.378], [4.86, 5.829, -6.581], [1.639, 5.834, -6.578], [-4.892, 5.847, -6.551], [-1.586, 5.84, -6.536], [1.614, 2.603, -6.532], [-1.643, 7.82, -6.52], [1.611, 7.814, -6.504], [-1.61, 2.578, -6.493], [1.622, 5.231, -4.676], [1.618, 3.251, -4.679], [-1.614, 5.228, -4.654], [-1.618, 3.25, -4.659], [4.858, 5.23, -4.678], [-1.622, 8.477, -4.67], [-4.865, 5.232, -4.662], [1.619, 8.478, -4.663], [0.0, 2.62, -3.74], [0.0, 0.64, -3.74], [-3.239, 2.62, -3.74], [3.239, 5.866, -3.74], [3.239, 2.62, -3.74], [-3.239, 5.866, -3.74], [0.0, 7.846, -3.74], [0.0, 5.866, -3.74], [3.239, 5.233, -1.87], [3.239, 3.253, -1.87], [0.0, 5.233, -1.87], [0.0, 3.253, -1.87], [0.0, 0.008, -1.87], [0.0, 8.479, -1.87], [-3.239, 5.233, -1.87], [-3.239, 3.253, -1.87], [1.619, 2.62, -0.935], [-4.858, 5.866, -0.935], [-1.619, 2.62, -0.935], [4.858, 5.866, -0.935], [-1.619, 7.846, -0.935], [-1.619, 5.866, -0.935], [1.619, 7.846, -0.935], [1.619, 5.866, -0.935], [4.858, 5.233, 0.935], [-1.619, 8.479, 0.935], [1.619, 5.233, 0.935], [1.619, 3.253, 0.935], [-4.858, 5.233, 0.935], [1.619, 8.479, 0.935], [-1.619, 5.233, 0.935], [-1.619, 3.253, 0.935], [3.239, 2.62, 1.87], [-3.239, 5.866, 1.87], [0.0, 2.62, 1.87], [0.0, 0.64, 1.87], [0.0, 7.846, 1.87], [0.0, 5.866, 1.87], [-3.239, 2.62, 1.87], [3.239, 5.866, 1.87], [0.0, 0.008, 3.74], [0.0, 8.479, 3.74], [3.239, 5.233, 3.74], [3.239, 3.253, 3.74], [-3.239, 5.233, 3.74], [-3.239, 3.253, 3.74], [0.0, 5.233, 3.74], [0.0, 3.253, 3.74], [-1.618, 7.841, 4.673], [-1.621, 5.862, 4.682], [1.62, 2.614, 4.66], [-4.852, 5.862, 4.672], [1.622, 7.855, 4.679], [1.618, 5.875, 4.651], [-1.626, 2.621, 4.668], [4.858, 5.867, 4.656], [1.62, 5.214, 6.488], [4.845, 5.209, 6.5], [-4.813, 5.217, 6.524], [-1.622, 5.215, 6.541], [-1.655, 3.238, 6.546], [1.62, 3.233, 6.549], [1.628, 8.466, 6.571], [-1.623, 8.453, 6.57], [0.008, 0.602, 7.392], [3.227, 5.864, 7.419], [-0.025, 2.577, 7.427], [0.018, 5.862, 7.438], [-3.252, 7.805, 7.475], [0.013, 7.835, 7.486], [-3.221, 5.831, 7.528], [3.232, 7.846, 7.539], [0.013, 10.396, 9.216], [3.216, 5.194, 9.239], [0.117, 5.181, 9.251], [-0.091, 3.22, 9.279], [-3.216, 5.198, 9.41], [3.246, 3.204, 9.391], [-0.005, 8.418, 9.427], [-3.27, 3.232, 9.461], [4.858, 5.835, 10.076], [-1.638, 7.667, 10.2], [-4.888, 5.924, 10.166], [1.675, 5.9, 10.27], [-1.51, 5.728, 10.281], [-1.635, 2.543, 10.305], [1.561, 2.682, 10.286], [1.601, 7.858, 10.442], [0.912, 3.625, 11.832], [-0.769, 4.864, 11.876], [4.854, 5.013, 11.843], [-5.523, 5.642, 11.922], [2.235, 5.192, 12.026], [1.664, 8.244, 12.453], [-1.905, 2.566, 12.476], [-3.248, 7.037, 12.569], [-4.8, 4.124, 13.405], [-1.474, 1.544, 13.405], [3.312, 2.881, 13.466], [0.029, 5.545, 13.659], [2.99, 7.61, 13.802], [1.24, 3.674, 13.861], [-1.895, 6.291, 13.856], [-0.276, 10.239, 13.875], [3.668, 4.954, 14.082], [0.472, 7.615, 14.192], [-4.361, 6.286, 14.179], [-1.546, 8.432, 14.16], [1.642, 5.793, 14.168], [-3.222, 4.503, 14.188], [-1.207, 3.675, 14.198], [0.071, 1.869, 14.203], [2.03, 4.622, 15.514], [-2.849, 3.29, 15.518], [-1.206, 7.243, 15.526], [0.425, 0.712, 15.535], [-4.814, 4.13, 15.679], [3.278, 2.812, 15.697], [-1.565, 1.49, 15.703], [0.048, 5.424, 15.743], [-2.515, 5.446, 16.066], [2.353, 6.731, 16.071], [0.712, 2.831, 16.079], [-0.899, 9.363, 16.081], [3.593, 4.949, 16.229], [0.358, 7.572, 16.273], [-4.501, 6.267, 16.268], [-1.282, 3.644, 16.269], [0.717, 6.357, 17.52], [-4.146, 5.042, 17.508], [3.953, 3.743, 17.503], [-0.914, 2.422, 17.507], [-2.894, 3.266, 17.661], [-1.273, 7.184, 17.668], [0.353, 0.646, 17.676], [1.972, 4.574, 17.658], [-0.588, 4.57, 18.077], [1.035, 8.495, 18.068], [-3.827, 7.194, 18.062], [4.267, 5.88, 18.056], [2.289, 6.707, 18.235], [-2.574, 5.399, 18.238], [-0.956, 9.32, 18.238], [0.661, 2.784, 18.242], [2.645, 5.478, 19.481], [-2.21, 4.174, 19.483], [-0.588, 8.094, 19.482], [1.027, 1.56, 19.486], [-0.962, 2.391, 19.647], [0.658, 6.307, 19.646], [-4.192, 5.002, 19.642], [3.896, 3.7, 19.638], [1.343, 3.694, 20.053], [2.966, 7.614, 20.056], [-1.891, 6.305, 20.05], [-0.27, 10.221, 20.052], [4.219, 5.831, 20.207], [-0.642, 4.524, 20.221], [0.981, 8.445, 20.217], [-3.88, 7.134, 20.207], [4.593, 4.61, 21.443], [-0.278, 3.298, 21.46], [1.344, 7.22, 21.465], [-3.516, 5.91, 21.457], [0.972, 1.509, 21.63], [2.599, 5.435, 21.636], [-2.264, 4.124, 21.63], [-0.642, 8.037, 21.635], [3.275, 2.827, 22.005], [-1.58, 1.525, 22.022], [0.039, 5.436, 22.043], [-4.813, 4.129, 22.039], [-0.317, 10.2, 22.195], [1.295, 3.659, 22.18], [2.918, 7.583, 22.193], [-1.947, 6.26, 22.19]]}}, {"contact_face": "(021)", "contact_strains_percent": [-0.7, -3.4], "area_angstrom2": 67.7, "formula": "B52Cr60O66Zn64", "electron_barrier_eV": -0.04, "hole_barrier_eV": 2.54, "interface_energy_J_per_m2": 2.31, "rough_electron_barriers_at_the_semiconductors_upper_and_lower_faces_from_the_field_in_its_middle_eV": [-0.21, 0.13], "k_mesh": [4, 4, 1], "largest_force_eV_per_angstrom": 0.097, "relaxation_settled": true, "thickest_mixed_layer_angstrom": 0.0, "contact_atoms": 112, "contact_atoms_over_3.6_angstrom_from_the_semiconductors": 69, "structure_from_the_learned_potential": {"lattice_angstrom": [[-6.478, 0.0, 0.0], [-3.239, -10.451, 0.0], [0.804, -3.648, 36.432]], "species": ["Cr", "Cr", "Cr", "Cr", "Cr", "Cr", "Cr", "Cr", "Cr", "Cr", "B", "B", "B", "B", "B", "B", "B", "B", "B", "B", "Cr", "Cr", "Cr", "Cr", "Cr", "Cr", "Cr", "Cr", "Cr", "Cr", "B", "O", "O", "O", "O", "Zn", "Zn", "O", "Zn", "Zn", "Zn", "Zn", "Zn", "O", "O", "O", "O", "Zn", "O", "O", "O", "O", "Zn", "Zn", "Zn", "Zn", "Zn", "Zn", "O", "O", "Zn", "Zn", "O", "O", "O", "O", "O", "O", "Zn", "Zn", "Zn", "Zn", "Zn", "O", "Zn", "O", "Zn", "O", "Zn", "O", "Zn", "O", "Zn", "O", "Zn", "O", "Zn", "O", "Zn", "O", "Zn", "O", "Zn", "O", "Zn", "O", "Zn", "O", "Zn", "O", "Zn", "O", "Zn", "O", "Zn", "O", "Zn", "O", "Zn", "O", "Zn", "O", "Zn", "O", "Zn", "O", "Zn", "O", "Zn", "O", "Zn", "O", "Zn", "O", "Zn", "O", "Zn", "O", "Zn", "O", "Zn", "O", "Zn", "O", "Zn", "O", "Zn", "Zn", "Zn", "Zn", "O", "O", "O", "O", "O", "O", "O", "Zn", "O", "Zn", "Zn", "Zn", "Zn", "Zn", "Zn", "Zn", "O", "O", "O", "O", "O", "B", "Cr", "Cr", "Cr", "Cr", "Cr", "Cr", "Cr", "Cr", "Cr", "Cr", "B", "B", "B", "B", "B", "B", "B", "B", "B", "B", "Cr", "Cr", "Cr", "Cr", "Cr", "Cr", "Cr", "Cr", "Cr", "Cr", "B", "B", "B", "B", "B", "B", "B", "B", "B", "B", "Cr", "Cr", "Cr", "Cr", "Cr", "Cr", "Cr", "Cr", "Cr", "Cr", "B", "B", "B", "B", "B", "B", "B", "B", "B", "B", "Cr", "Cr", "Cr", "Cr", "Cr", "Cr", "Cr", "Cr", "Cr", "Cr", "B", "B", "B", "B", "B", "B", "B", "B", "B", "B"], "cartesian_positions_angstrom": [[-2.373, -7.1, -16.173], [-6.303, -2.918, -16.193], [-6.932, -9.192, -16.18], [-1.77, -0.817, -16.188], [-4.354, -5.003, -16.163], [-3.008, -9.531, -15.982], [-2.385, -3.258, -15.996], [-4.96, -7.424, -15.961], [-6.906, -5.345, -15.96], [-4.34, -1.16, -15.964], [-6.924, -7.302, -15.218], [-2.444, -5.19, -15.228], [-5.015, -9.384, -15.248], [-6.324, -1.016, -15.235], [-4.385, -3.134, -15.152], [-8.122, -8.402, -14.594], [-3.62, -6.317, -14.63], [-1.13, -2.087, -14.65], [-5.623, -4.197, -14.584], [-6.264, -10.462, -14.61], [-3.595, -8.259, -14.021], [-7.609, -4.026, -13.94], [-3.083, -1.952, -13.931], [-8.237, -10.327, -13.741], [-6.088, -8.526, -13.651], [-5.715, -2.237, -13.755], [-8.069, -6.386, -13.723], [-5.569, -6.098, -13.771], [-4.259, -10.552, -13.68], [-3.591, -4.459, -13.581], [-6.342, -10.639, -12.798], [-6.68, -7.029, -12.503], [-6.129, -0.838, -12.477], [-1.973, -4.937, -12.452], [-4.634, -5.348, -12.23], [-1.396, -2.376, -12.071], [-8.391, -8.316, -11.953], [-5.39, -9.886, -12.087], [-4.132, -2.422, -11.815], [-4.256, -7.397, -11.875], [-8.131, -5.354, -10.45], [-4.881, -5.242, -10.245], [-4.926, -0.034, -10.417], [-8.163, -7.324, -10.23], [-1.559, -1.979, -10.211], [-4.765, -2.01, -10.102], [-4.825, -7.242, -10.073], [-1.677, 0.01, -10.166], [-6.551, -4.652, -9.462], [-3.205, -4.642, -9.411], [-3.248, -9.892, -9.373], [-6.577, -9.87, -9.359], [-6.51, -7.887, -9.338], [-6.431, -2.68, -9.296], [-3.222, -7.921, -9.168], [-3.12, -2.69, -9.198], [-6.497, -5.258, -7.514], [-3.232, -5.249, -7.483], [-6.492, -7.232, -7.482], [-6.464, -2.021, -7.464], [-3.271, -0.019, -7.457], [-6.48, -0.044, -7.45], [-3.208, -1.998, -7.408], [-3.235, -7.217, -7.384], [-4.872, -4.621, -6.593], [-1.615, -4.612, -6.567], [-4.87, -9.837, -6.569], [-8.116, -9.837, -6.538], [-4.886, -7.851, -6.51], [-8.079, -7.857, -6.49], [-4.847, -2.642, -6.51], [-1.587, -2.637, -6.485], [-1.619, -5.218, -4.663], [-8.094, -7.194, -4.659], [-4.86, -5.216, -4.676], [-4.861, -7.196, -4.67], [-8.098, -10.453, -4.647], [-4.858, -1.981, -4.675], [-4.859, -10.437, -4.664], [-1.616, -1.966, -4.661], [-3.239, -7.831, -3.74], [-3.239, -9.811, -3.74], [-6.478, -7.831, -3.74], [-6.478, -9.811, -3.74], [-6.478, -2.605, -3.74], [-6.478, -4.585, -3.74], [-3.239, -2.605, -3.74], [-3.239, -4.585, -3.74], [-6.478, -5.218, -1.87], [-6.478, -7.198, -1.87], [-3.239, -5.218, -1.87], [-3.239, -7.198, -1.87], [-6.478, -10.444, -1.87], [-3.239, -1.973, -1.87], [-3.239, -10.444, -1.87], [-6.478, -1.973, -1.87], [-8.097, -7.831, -0.935], [-8.097, -9.811, -0.935], [-4.858, -7.831, -0.935], [-4.858, -9.811, -0.935], [-4.858, -2.605, -0.935], [-4.858, -4.585, -0.935], [-1.619, -2.605, -0.935], [-1.619, -4.585, -0.935], [-4.858, -5.218, 0.935], [-4.858, -7.198, 0.935], [-1.619, -5.218, 0.935], [-8.097, -7.198, 0.935], [-4.858, -10.444, 0.935], [-1.619, -1.973, 0.935], [-8.097, -10.444, 0.935], [-4.858, -1.973, 0.935], [-6.478, -7.831, 1.87], [-6.478, -9.811, 1.87], [-3.239, -7.831, 1.87], [-3.239, -9.811, 1.87], [-3.239, -2.605, 1.87], [-3.239, -4.585, 1.87], [-6.478, -2.605, 1.87], [-6.478, -4.585, 1.87], [-3.239, -5.218, 3.74], [-3.239, -7.198, 3.74], [-6.478, -5.218, 3.74], [-6.478, -7.198, 3.74], [-3.239, -10.444, 3.74], [-6.478, -1.973, 3.74], [-6.478, -10.444, 3.74], [-3.239, -1.973, 3.74], [-4.849, -7.819, 4.688], [-4.857, -9.804, 4.673], [-8.1, -7.826, 4.667], [-8.107, -9.8, 4.645], [-1.615, -2.577, 4.674], [-1.612, -4.549, 4.61], [-4.87, -2.622, 4.65], [-4.854, -4.598, 4.679], [-8.011, -5.286, 6.378], [-4.988, -0.023, 6.446], [-1.633, -0.01, 6.497], [-4.788, -5.278, 6.512], [-4.978, -1.99, 6.574], [-8.072, -7.239, 6.601], [-1.656, -1.987, 6.619], [-4.76, -7.249, 6.643], [-3.132, -4.571, 7.269], [-6.557, -9.833, 7.277], [-6.431, -4.571, 7.349], [-3.336, -2.63, 7.351], [-3.288, -9.849, 7.499], [-6.418, -7.871, 7.484], [-6.55, -2.598, 7.64], [-3.16, -7.872, 7.654], [-2.594, -4.889, 9.038], [-6.612, -5.408, 9.042], [-6.886, -10.333, 9.052], [-0.339, -0.114, 9.286], [-4.142, -2.973, 9.372], [-6.537, -7.398, 9.412], [-2.737, -7.83, 9.687], [-4.512, -5.727, 9.697], [-1.611, -3.068, 9.798], [-5.036, -2.091, 10.005], [-7.598, -8.288, 10.805], [-4.986, -4.218, 10.861], [-6.908, -2.107, 10.889], [-3.123, -6.345, 10.946], [-2.969, -2.376, 10.958], [-5.602, -6.63, 11.014], [-2.327, -0.008, 11.04], [-7.6, -4.442, 11.123], [-3.585, -8.697, 11.161], [-4.851, -0.307, 11.165], [-5.568, -8.532, 11.812], [-4.966, -2.243, 11.823], [-0.365, -0.184, 11.833], [-7.564, -6.402, 11.829], [-3.048, -4.334, 11.846], [-6.199, -3.343, 12.395], [-6.818, -9.57, 12.406], [-1.616, -1.27, 12.417], [-4.272, -5.423, 12.43], [-8.746, -7.531, 12.437], [-6.232, -5.298, 13.176], [-4.283, -7.381, 13.184], [-3.627, -1.094, 13.2], [-1.704, -3.197, 13.202], [-8.814, -9.463, 13.213], [-2.332, -5.621, 13.377], [-4.268, -3.519, 13.382], [-6.841, -7.707, 13.385], [-6.185, -1.445, 13.408], [-4.89, -9.808, 13.422], [-8.812, -7.553, 14.202], [-1.682, -1.288, 14.199], [-4.292, -5.462, 14.193], [-6.863, -9.64, 14.197], [-6.237, -3.383, 14.181], [-3.574, -8.649, 14.765], [-2.931, -2.383, 14.755], [-5.527, -6.566, 14.75], [-4.86, -0.293, 14.762], [-7.469, -4.481, 14.748], [-7.495, -6.411, 15.564], [-0.358, -0.139, 15.568], [-2.961, -4.317, 15.558], [-5.55, -8.498, 15.569], [-4.901, -2.231, 15.564], [-2.923, -0.475, 15.743], [-5.525, -4.654, 15.73], [-8.109, -8.836, 15.744], [-0.985, -2.568, 15.737], [-3.584, -6.744, 15.736], [-3.603, -8.679, 16.542], [-2.955, -2.409, 16.538], [-5.553, -6.587, 16.539], [-4.893, -0.32, 16.544], [-7.496, -4.502, 16.534], [-4.834, -9.775, 17.11], [-4.19, -3.508, 17.104], [-6.784, -7.685, 17.108], [-6.129, -1.414, 17.109], [-2.255, -5.595, 17.105], [-8.758, -7.528, 17.908], [-1.622, -1.257, 17.908], [-4.224, -5.441, 17.905], [-6.801, -9.619, 17.908], [-6.16, -3.349, 17.899], [-4.185, -1.599, 18.084], [-6.794, -5.776, 18.082], [-9.37, -9.955, 18.086], [-2.249, -3.685, 18.078], [-4.836, -7.864, 18.083], [-4.86, -9.796, 18.896], [-4.216, -3.534, 18.887], [-6.812, -7.717, 18.888], [-6.153, -1.437, 18.892], [-2.291, -5.618, 18.893], [-2.856, -0.45, 19.449], [-5.464, -4.633, 19.437], [-8.053, -8.815, 19.444], [-0.916, -2.534, 19.437], [-3.525, -6.719, 19.468]]}, "structure_relaxed_in_r2scan": {"lattice_angstrom": [[-6.478, 0.0, 0.0], [-3.239, -10.451, 0.0], [0.785, -3.671, 36.439]], "species": ["Cr", "Cr", "Cr", "Cr", "Cr", "Cr", "Cr", "Cr", "Cr", "Cr", "B", "B", "B", "B", "B", "B", "B", "B", "B", "B", "Cr", "Cr", "Cr", "Cr", "Cr", "Cr", "Cr", "Cr", "Cr", "Cr", "B", "O", "O", "O", "O", "Zn", "Zn", "O", "Zn", "Zn", "Zn", "Zn", "Zn", "O", "O", "O", "O", "Zn", "O", "O", "O", "O", "Zn", "Zn", "Zn", "Zn", "Zn", "Zn", "O", "O", "Zn", "Zn", "O", "O", "O", "O", "O", "O", "Zn", "Zn", "Zn", "Zn", "Zn", "O", "Zn", "O", "Zn", "O", "Zn", "O", "Zn", "O", "Zn", "O", "Zn", "O", "Zn", "O", "Zn", "O", "Zn", "O", "Zn", "O", "Zn", "O", "Zn", "O", "Zn", "O", "Zn", "O", "Zn", "O", "Zn", "O", "Zn", "O", "Zn", "O", "Zn", "O", "Zn", "O", "Zn", "O", "Zn", "O", "Zn", "O", "Zn", "O", "Zn", "O", "Zn", "O", "Zn", "O", "Zn", "O", "Zn", "O", "Zn", "O", "Zn", "O", "Zn", "Zn", "Zn", "Zn", "O", "O", "O", "O", "O", "O", "O", "Zn", "O", "Zn", "Zn", "Zn", "Zn", "Zn", "Zn", "Zn", "O", "O", "O", "O", "O", "B", "Cr", "Cr", "Cr", "Cr", "Cr", "Cr", "Cr", "Cr", "Cr", "Cr", "B", "B", "B", "B", "B", "B", "B", "B", "B", "B", "Cr", "Cr", "Cr", "Cr", "Cr", "Cr", "Cr", "Cr", "Cr", "Cr", "B", "B", "B", "B", "B", "B", "B", "B", "B", "B", "Cr", "Cr", "Cr", "Cr", "Cr", "Cr", "Cr", "Cr", "Cr", "Cr", "B", "B", "B", "B", "B", "B", "B", "B", "B", "B", "Cr", "Cr", "Cr", "Cr", "Cr", "Cr", "Cr", "Cr", "Cr", "Cr", "B", "B", "B", "B", "B", "B", "B", "B", "B", "B"], "cartesian_positions_angstrom": [[-2.374, -7.096, -16.159], [-6.297, -2.911, -16.206], [-6.918, -9.187, -16.172], [-1.76, -0.811, -16.189], [-4.353, -5.003, -16.17], [-2.991, -9.519, -15.974], [-2.376, -3.242, -15.993], [-4.951, -7.412, -15.972], [-6.895, -5.33, -15.977], [-4.327, -1.157, -15.97], [-6.928, -7.287, -15.221], [-2.44, -5.175, -15.225], [-4.995, -9.384, -15.238], [-6.317, -1.013, -15.246], [-4.382, -3.134, -15.17], [-8.119, -8.401, -14.585], [-3.634, -6.308, -14.622], [-1.122, -2.089, -14.644], [-5.637, -4.194, -14.584], [-6.262, -10.469, -14.593], [-3.592, -8.234, -13.994], [-7.621, -4.008, -13.915], [-3.078, -1.963, -13.912], [-8.226, -10.325, -13.715], [-6.096, -8.517, -13.68], [-5.686, -2.236, -13.77], [-8.121, -6.375, -13.717], [-5.581, -6.103, -13.767], [-4.258, -10.592, -13.697], [-3.615, -4.442, -13.606], [-6.326, -10.667, -12.761], [-6.723, -7.064, -12.524], [-6.174, -0.868, -12.459], [-2.013, -4.943, -12.448], [-4.697, -5.328, -12.239], [-1.323, -2.37, -12.061], [-8.397, -8.324, -11.962], [-5.401, -9.877, -12.084], [-4.112, -2.417, -11.806], [-4.284, -7.393, -11.859], [-8.153, -5.321, -10.471], [-4.902, -5.202, -10.271], [-4.91, 0.012, -10.472], [-8.177, -7.272, -10.214], [-1.554, -1.936, -10.188], [-4.756, -1.961, -10.094], [-4.845, -7.196, -10.042], [-1.663, 0.045, -10.179], [-6.567, -4.614, -9.454], [-3.225, -4.603, -9.41], [-3.235, -9.862, -9.364], [-6.567, -9.84, -9.349], [-6.534, -7.86, -9.345], [-6.421, -2.639, -9.314], [-3.23, -7.89, -9.178], [-3.116, -2.646, -9.208], [-6.504, -5.24, -7.539], [-3.236, -5.233, -7.511], [-6.499, -7.212, -7.46], [-6.459, -2.006, -7.451], [-3.269, 0.0, -7.477], [-6.472, -0.03, -7.473], [-3.207, -1.98, -7.392], [-3.238, -7.197, -7.368], [-4.876, -4.611, -6.59], [-1.622, -4.6, -6.563], [-4.864, -9.824, -6.564], [-8.113, -9.825, -6.529], [-4.89, -7.839, -6.522], [-8.085, -7.846, -6.496], [-4.845, -2.633, -6.518], [-1.584, -2.624, -6.495], [-1.619, -5.217, -4.679], [-8.095, -7.192, -4.646], [-4.86, -5.216, -4.692], [-4.862, -7.196, -4.661], [-8.098, -10.452, -4.66], [-4.858, -1.98, -4.664], [-4.859, -10.435, -4.681], [-1.615, -1.965, -4.651], [-3.239, -7.831, -3.74], [-3.239, -9.811, -3.74], [-6.478, -7.831, -3.74], [-6.478, -9.811, -3.74], [-6.478, -2.605, -3.74], [-6.478, -4.585, -3.74], [-3.239, -2.605, -3.74], [-3.239, -4.585, -3.74], [-6.478, -5.218, -1.87], [-6.478, -7.198, -1.87], [-3.239, -5.218, -1.87], [-3.239, -7.198, -1.87], [-6.478, -10.444, -1.87], [-3.239, -1.973, -1.87], [-3.239, -10.444, -1.87], [-6.478, -1.973, -1.87], [-8.097, -7.831, -0.935], [-8.097, -9.811, -0.935], [-4.858, -7.831, -0.935], [-4.858, -9.811, -0.935], [-4.858, -2.605, -0.935], [-4.858, -4.585, -0.935], [-1.619, -2.605, -0.935], [-1.619, -4.585, -0.935], [-4.858, -5.218, 0.935], [-4.858, -7.198, 0.935], [-1.619, -5.218, 0.935], [-8.097, -7.198, 0.935], [-4.858, -10.444, 0.935], [-1.619, -1.973, 0.935], [-8.097, -10.444, 0.935], [-4.858, -1.973, 0.935], [-6.478, -7.831, 1.87], [-6.478, -9.811, 1.87], [-3.239, -7.831, 1.87], [-3.239, -9.811, 1.87], [-3.239, -2.605, 1.87], [-3.239, -4.585, 1.87], [-6.478, -2.605, 1.87], [-6.478, -4.585, 1.87], [-3.239, -5.218, 3.74], [-3.239, -7.198, 3.74], [-6.478, -5.218, 3.74], [-6.478, -7.198, 3.74], [-3.239, -10.444, 3.74], [-6.478, -1.973, 3.74], [-6.478, -10.444, 3.74], [-3.239, -1.973, 3.74], [-4.847, -7.815, 4.71], [-4.857, -9.798, 4.654], [-8.1, -7.823, 4.692], [-8.109, -9.793, 4.623], [-1.61, -2.572, 4.706], [-1.611, -4.545, 4.595], [-4.875, -2.616, 4.688], [-4.856, -4.594, 4.665], [-7.994, -5.241, 6.39], [-4.997, -0.018, 6.442], [-1.638, 0.002, 6.502], [-4.81, -5.24, 6.531], [-4.98, -1.979, 6.587], [-8.061, -7.202, 6.592], [-1.642, -1.973, 6.624], [-4.76, -7.217, 6.634], [-3.135, -4.545, 7.243], [-6.57, -9.802, 7.239], [-6.434, -4.52, 7.372], [-3.323, -2.6, 7.367], [-3.29, -9.804, 7.454], [-6.408, -7.857, 7.492], [-6.563, -2.534, 7.787], [-3.15, -7.843, 7.662], [-2.625, -4.886, 9.026], [-6.645, -5.417, 9.05], [-6.862, -10.308, 9.032], [-0.405, -0.094, 9.25], [-4.112, -2.93, 9.353], [-6.508, -7.41, 9.408], [-2.726, -7.827, 9.665], [-4.514, -5.699, 9.677], [-1.603, -3.059, 9.734], [-5.031, -2.038, 9.925], [-7.592, -8.275, 10.823], [-4.954, -4.201, 10.856], [-6.882, -2.098, 10.833], [-3.103, -6.338, 10.92], [-2.95, -2.414, 10.95], [-5.604, -6.625, 10.995], [-2.298, -0.007, 11.013], [-7.617, -4.427, 11.086], [-3.581, -8.706, 11.134], [-4.841, -0.308, 11.127], [-5.555, -8.52, 11.8], [-4.962, -2.239, 11.783], [-0.35, -0.19, 11.808], [-7.555, -6.382, 11.802], [-3.042, -4.334, 11.838], [-6.196, -3.342, 12.368], [-6.807, -9.573, 12.386], [-1.604, -1.28, 12.403], [-4.271, -5.425, 12.42], [-8.745, -7.533, 12.424], [-6.23, -5.306, 13.176], [-4.292, -7.389, 13.182], [-3.63, -1.102, 13.193], [-1.698, -3.212, 13.206], [-8.812, -9.476, 13.195], [-2.328, -5.625, 13.348], [-4.265, -3.51, 13.354], [-6.838, -7.703, 13.374], [-6.182, -1.448, 13.409], [-4.885, -9.817, 13.425], [-8.81, -7.556, 14.189], [-1.683, -1.302, 14.185], [-4.295, -5.463, 14.183], [-6.864, -9.645, 14.181], [-6.232, -3.39, 14.168], [-3.568, -8.654, 14.753], [-2.93, -2.389, 14.751], [-5.524, -6.567, 14.755], [-4.853, -0.298, 14.757], [-7.466, -4.485, 14.745], [-7.495, -6.427, 15.568], [-0.356, -0.155, 15.549], [-2.961, -4.33, 15.556], [-5.545, -8.509, 15.556], [-4.899, -2.245, 15.555], [-2.922, -0.476, 15.731], [-5.534, -4.653, 15.728], [-8.108, -8.842, 15.731], [-0.984, -2.57, 15.736], [-3.585, -6.745, 15.725], [-3.607, -8.688, 16.528], [-2.96, -2.417, 16.527], [-5.557, -6.595, 16.532], [-4.895, -0.331, 16.532], [-7.504, -4.51, 16.526], [-4.838, -9.783, 17.11], [-4.191, -3.516, 17.106], [-6.786, -7.696, 17.112], [-6.126, -1.423, 17.113], [-2.257, -5.603, 17.108], [-8.762, -7.541, 17.918], [-1.622, -1.273, 17.913], [-4.226, -5.455, 17.905], [-6.813, -9.639, 17.914], [-6.165, -3.363, 17.905], [-4.186, -1.606, 18.077], [-6.798, -5.778, 18.076], [-9.376, -9.959, 18.066], [-2.252, -3.686, 18.07], [-4.848, -7.871, 18.083], [-4.872, -9.812, 18.885], [-4.217, -3.547, 18.887], [-6.826, -7.729, 18.888], [-6.157, -1.451, 18.894], [-2.303, -5.627, 18.89], [-2.867, -0.468, 19.457], [-5.47, -4.643, 19.444], [-8.065, -8.829, 19.451], [-0.921, -2.548, 19.454], [-3.533, -6.733, 19.466]]}}], "notes_on_the_results": {"notes": ["at electron barriers under 0.37 eV the Fermi level is inside r²SCAN's own conduction band, whose electrons may hold the barrier up", "the search could add or remove atoms at the chemical potentials given, as if from a reservoir, and the interface energy includes what that gained; had the two crystals been their only source, with pure elements left over, the same cells would give 2.84 J/m², or less if those elements reacted in turn"]}, "run_times": ["structure search with the learned potential PET-MAD, 8 runs (114 to 256 atoms): 454 to 1,468 s each on 16 vCPUs (AMD EPYC, Intel Xeon).", "r²SCAN relaxation in our DFT code, 3 runs (118 to 256 atoms): 149 to 520 s each on 16 vCPUs (AMD EPYC).", "r²SCAN single point in our DFT code (118 atoms): 297 s on 16 vCPUs (AMD EPYC).", "r²SCAN single point in our DFT code, 2 runs (242 to 256 atoms): 199 to 312 s each on 60 vCPUs (AMD EPYC, Intel Xeon)."]}